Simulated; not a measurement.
{"formula": "NaGdOSe", "space_group": "I-4m2", "property": "band gap", "method": {"name": "HSE06, without phonons or spin–orbit coupling", "program": "dft", "known_error": "In our tests on 150 semiconductors to which it gave 1 to 4 eV, HSE06 missed the measured gap by 0.3 eV on average, and was up to about 1 eV too narrow in ionic ones."}, "notes": ["HSE06 with spin–orbit coupling isn't set up here for magnets.", "Coordinates of k are in the reciprocal axes of the conventional cell.", "The remaining notes are on the crystal's structure and ground state.", "r²SCAN can choose the wrong magnetic order, or give one to a crystal that really has none."], "structure": {"cell": {"a": 4.03, "c": 20.988}, "sites": [["Na", "4e", 0, 0, 0.2016], ["Gd", "4f", 0, 0.5, 0.052], ["O", "2a", 0, 0, 0], ["O", "2b", 0, 0, 0.5], ["Se", "4e", 0, 0, 0.3425]], "relaxed_in": "r²SCAN", "starting_structure": "a calculated one from the Open Quantum Materials Database"}, "values": {"band_gap_eV": 2.6, "gap_type": "indirect", "valence_top_at": "zone-boundary point k = (0.5, 0, 0.5)", "conduction_bottom_at": "zone-boundary point k = (0.5, 0.5, 0)", "least_direct_gap_eV": 2.89, "least_direct_gap_at": "Γ", "band_gap_with_spin_orbit_eV": null}, "ground_state": {"method": "r²SCAN", "program": "dft", "energy_above_hull_meV_per_atom": 73, "band_gap_eV": 2.1, "magnetic_order": "antiferromagnetic"}, "notes_on_the_results": {"notes": ["The remaining notes are on the crystal's structure and ground state.", "The crystal's relaxation began in space group C2 with 8 atoms in the primitive cell, and ended within 0.03 Å of the higher symmetry of space group I-4m2."]}, "run_times": {"this_property": ["HSE06 single point with band energies (8 atoms, 48 k-points, bands at 5 k-points, spin-polarised): 46 s on 16 vCPUs (Intel Xeon)."]}}